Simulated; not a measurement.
{"formula": "Ca2ThSi8O20", "space_group": "I422", "property": "lattice thermal conductivity", "of": {"temperature_K": 300}, "method": {"name": "the phonons' Boltzmann equation with three-phonon, four-phonon and isotope scattering, and wave-like tunnelling between branches, on forces from r²SCAN", "program": "The DFT code, and phono3py 4.13, with our own scripts for the force constants, the four-phonon rates and the isotopes' scattering", "known_error": "In our test of r²SCAN near 300 K on 44 crystals that are bonded in three dimensions, it lay typically 13% above single crystals' measured values and 50% above polycrystals', and one in ten was off by a factor of 2. Our first tests had four-phonon rates from the quartic constants alone. With this record's method, on r²SCAN's or r²SCAN+rVV10's forces from the DFT code, 68 crystals' conductivities near 300 K lay a median of 12% above their measured values, and missed them by a factor of 1.3 on average. Most of those have no molecular ion."}, "notes": ["The conductivity is a mean over directions, for the perfect lattice as it is at 0 K, whether or not that survives to this temperature.", "The force constants were fitted to the forces in 46 randomly displaced supercells, with Born charges found by perturbation theory with r²SCAN.", "The strongest bonds set the cubic forces' share, which says little of a loosely held atom.", "The carriers' medians are weighted by the heat that each mode carries, and that of the free path needn't be the product of the other two. These medians follow whichever modes still carry the heat, so more scattering can raise them.", "Branches are counted from the lowest at each wavevector.", "The phonons' mesh has 150 wavevectors, and a listed mode's share of the heat is that of all its equivalent wavevectors together. The modes nearest Γ also stand for the longer waves that the mesh misses, so their shares, and those of the lowest frequencies, depend on the mesh.", "Tunnelling between branches is in the conductivity, and is left out of the shares of the heat and of the medians.", "An element's sites are numbered in the order in which the structure lists them.", "Wavevectors q are in the reciprocal axes of the conventional cell.", "The vibrations are calculated without spin–orbit coupling, which can shift them with such heavy atoms.", "The remaining notes are on the crystal's structure and ground state.", "The gap in r²SCAN is typically 20 to 30% too narrow, by our tests."], "structure": {"cell": {"a": 7.478, "c": 15.041}, "sites": [["Ca", "4c", 0, 0.5, 0], ["Th", "2a", 0, 0, 0], ["Si", "16k", 0.1674, 0.2479, 0.6474], ["O", "8j", 0.2037, 0.7037, 0.25], ["O", "16k", 0.0485, 0.2463, 0.3733], ["O", "16k", 0.106, 0.2569, 0.9193]], "relaxed_in": "r²SCAN", "starting_structure": "a measured one from the Crystallography Open Database"}, "values": {"conductivity_W_per_m_K": 1.6, "conductivity_by_axis_W_per_m_K": {"a": 1.7, "b": 1.7, "c": 1.6}, "isotopically_pure_conductivity_W_per_m_K": 1.6, "conductivity_in_100_nm_grains_W_per_m_K": 1.6, "conductivity_by_axis_within_one_100_nm_grain_W_per_m_K": {"a": 1.6, "b": 1.6, "c": 1.5}, "frequency_below_which_heat_is_carried_in_100_nm_grains_cm-1": {"50%": 123, "90%": 610}, "percent_of_heat_by_the_lowest_three_branches_in_100_nm_grains": 28, "lattice_thermal_diffusivity_mm2_per_s": 0.83, "isochoric_heat_capacity_MJ_per_m3_K": 1.97, "heat_carriers": {"median_free_path_nm": null, "median_speed_km_per_s": 2.1, "median_lifetime_ps": null, "percent_of_heat_capacity_that_carries_half_the_heat": null}, "frequency_below_which_heat_is_carried_cm-1": {"50%": 111, "90%": 607}, "percent_of_heat_by_frequency_cm-1": {"0 to 100": 45, "100 to 200": 19, "200 to 300": 11, "300 to 400": 4, "400 to 500": 6, "500 to 600": 5, "600 to 700": 5, "over 700": 5}, "percent_of_heat_by_branch": {"1": 10, "2": 16, "3": 5, "4": 3, "5": 3, "6": 4, "7 to 93": 58}, "modes_that_carry_the_most_heat": [{"branch": 2, "at": "q = (0, 0, 1/3)", "equivalent_wavevectors": 2, "frequency_cm-1": 29, "speed_km_per_s": 4.0, "lifetime_ps": null, "percent_of_heat": null}, {"branch": 2, "at": "q = (1/5, 0, 1/3)", "equivalent_wavevectors": 8, "frequency_cm-1": 42, "speed_km_per_s": 3.1, "lifetime_ps": null, "percent_of_heat": null}, {"branch": 2, "at": "q = (1/5, 0, 0)", "equivalent_wavevectors": 4, "frequency_cm-1": 31, "speed_km_per_s": 3.0, "lifetime_ps": null, "percent_of_heat": null}, {"branch": 1, "at": "q = (0, 0, 1/3)", "equivalent_wavevectors": 2, "frequency_cm-1": 27, "speed_km_per_s": 3.3, "lifetime_ps": null, "percent_of_heat": null}, {"branch": 2, "at": "q = (1/5, 1/5, 0)", "equivalent_wavevectors": 4, "frequency_cm-1": 52, "speed_km_per_s": 3.8, "lifetime_ps": null, "percent_of_heat": null}, {"branch": 4, "at": "q = (1/5, 0, 0)", "equivalent_wavevectors": 4, "frequency_cm-1": 66, "speed_km_per_s": 5.1, "lifetime_ps": null, "percent_of_heat": null}, {"branch": 1, "at": "q = (1/5, 0, 1/3)", "equivalent_wavevectors": 8, "frequency_cm-1": 40, "speed_km_per_s": 2.6, "lifetime_ps": null, "percent_of_heat": null}, {"branch": 1, "at": "q = (1/5, 1/5, 1/3)", "equivalent_wavevectors": 8, "frequency_cm-1": 50, "speed_km_per_s": 3.2, "lifetime_ps": null, "percent_of_heat": null}], "heat_capacity_weighted_anharmonic_linewidth_percent_of_frequency": 3.6, "cubic_forces_at_classical_thermal_displacements_percent_of_harmonic": 13, "four_phonon_percent_of_heat_carrying_phonons_scattering": 14, "tunnelling_percent_of_conductivity": 44}, "ground_state": {"method": "r²SCAN", "program": "dft", "energy_above_hull_meV_per_atom": 0, "magnetic_order": "none"}, "notes_on_the_results": {"notes": ["The isotopes' scattering is by Tamura's formula, with each atom's density of modes from our own sum over 10,752 wavevectors, in place of phono3py's widths.", "The four-phonon rates are our own sum of the golden rule. Beside the quartic constants, their amplitude has the cubic ones in second order, which cancel much of the quartic term where stiff bonds swing.", "Resonances, which the three-phonon rates already count, are subtracted from the four-phonon ones, and a rate that then falls below zero is set to zero.", "The conductivity along c may not be converged, since the mesh of phonons has no more wavevectors along c than the coarser one that checks it.", "In a piezoelectric crystal single modes' lifetimes are sensitive to the dynamical quadrupoles, which are left out. So the listed modes have no lifetimes or shares of the heat, and only the speed is given for the carriers.", "The conductivity would be 11% higher without four-phonon scattering, and unchanged in the relaxation-time approximation.", "Our own correction for the longest sound waves, which phono3py's mesh samples poorly, gives 5% of the conductivity.", "The grains' walls are taken to scatter every phonon. The conductivity in grains includes 0.72 W/(m K) of tunnelling, which was calculated again with the walls' scattering added to the modes' widths. The values by axis within one grain include tunnelling.", "Tunnelling isn't calculated again for the mean values without four-phonon scattering and with one isotope of each element, but is held at 0.72 W/(m K).", "By the fitted force constants, the lowest optical mode at Γ is 59 cm⁻¹, with 80% of its kinetic energy on O (34% on O1 and 28% on O2) and 12% on Th; and the lowest mode of the waves that double the cell, at q = (1/2, 1/2, 0), is 58 cm⁻¹, with 65% of its kinetic energy on O (31% on O1 and 27% on O3), 23% on Ca and 12% on Si. A mode can be low because its atoms are heavy, so these shares needn't show which atom is held most loosely.", "A separate calculation of its harmonic spectrum, by frozen waves, found no imaginary mode at its own wavevectors."]}, "run_times": {"this_property": ["Drawing of randomly displaced supercells: 3 s on 4 vCPUs (AMD EPYC).", "r²SCAN single point, 50 runs: from 8 s (124 atoms, 2 k-points) to 32 s (155 atoms, 4 k-points) on 16 vCPUs (AMD EPYC), summing to 14 min.", "r²SCAN DFPT permittivity and Born charges with their ground state (31 atoms, 3×3×3 k-mesh, further k-points of its own for the field's response): 17 s on 16 vCPUs (AMD EPYC).", "phono3py and our own script, phonon Boltzmann transport with three-phonon scattering and randomly sampled four-phonon processes, after a fit of force constants to given forces (31 atoms, 150 three-phonon q-points): 8.9 min on 16 vCPUs (AMD EPYC).", "Together these used 6.3 vCPU-hours."]}}